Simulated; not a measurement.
{"formula": "Sr2Pd2Zn", "space_group": "Immm", "property": "plasma frequency and Fermi velocity", "method": {"name": "r²SCAN", "program": "The DFT code and BoltzTraP2 26.3.1", "known_error": "In our tests on 28 metals, its plasma frequencies missed the measured ones by 13% in the median and were mostly too high, most of all in the magnets Fe and FeSn, at 1.7 and 2.6 times the measured."}, "notes": ["BoltzTraP2 interpolated the bands from 903 irreducible k-points. The sums over the Fermi surface are at 300 K, without spin–orbit coupling. The plasma frequency is Drude's, unscreened. All electrons are taken to have one mean free path λ, which isn't calculated. Correlations that make electrons heavier are left out."], "structure": {"cell": {"a": 4.371, "b": 5.875, "c": 9.349}, "sites": [["Sr", "4i", 0, 0, 0.3048], ["Pd", "4g", 0, 0.2461, 0], ["Zn", "2b", 0, 0.5, 0.5]], "relaxed_in": "r²SCAN", "starting_structure": "a calculated one, made by putting other elements into a structure from the Materials Project or the Crystallography Open Database and relaxing it with the learned potential PET-OMat"}, "values": {"plasma_frequency_eV": 4.67, "rms_fermi_velocity_1e5_m_per_s": 6.64, "resistivity_times_mean_free_path_1e-16_ohm_m2": 15.6, "lowest_plasma_frequency_eV": 3.94, "highest_plasma_frequency_eV": 5.44, "resistivity_times_mean_free_path_along_best_axis_1e-16_ohm_m2": 12.3, "resistivity_times_mean_free_path_along_worst_axis_1e-16_ohm_m2": 21.0}, "ground_state": {"method": "r²SCAN", "program": "dft", "energy_above_hull_meV_per_atom": 0, "magnetic_order": "none"}, "notes_on_the_results": {"notes": ["The plasma frequency is 5.44 eV along a, 4.49 along b and 3.94 along c, with a root mean square of 4.67. On their own k-mesh, these sums have 0.45 states per eV and atom at the Fermi level.", "The resistivity times λ is 12.3 × 10⁻¹⁶ Ω m² along a, 15.8 along b and 21.0 along c, with a harmonic mean of 15.6."]}, "run_times": {"this_property": ["r²SCAN single point with band energies, 2 runs (5 atoms, 432 k-points): 15 s (bands at 112 k-points) and 20 s (bands at 298 k-points) on 4 vCPUs (AMD EPYC).", "r²SCAN single point with band energies, 3 runs (5 atoms, 432 k-points): from 9 s (bands at 320 k-points) to 13 s (bands at 903 k-points) on 16 vCPUs (AMD EPYC), summing to 34 s.", "BoltzTraP2, band interpolation and Boltzmann transport, 3 runs (5 atoms, 4 bands): from 7 s (112 irreducible k-points) to 9 s (903 irreducible k-points) on 4 vCPUs (Intel Xeon), summing to 23 s.", "Together these used 13 vCPU-minutes."]}}